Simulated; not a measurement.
{"formula": "Mn2Co4GaAl", "space_group": "P4/mmm", "property": "relaxed structure and formation energy", "method": {"name": "r²SCAN", "program": "dft", "known_error": "On magnetic metals in our tests, it missed measured formation enthalpies by 0.08 eV per atom and volumes by 2% on average. Its competing phases and elements may have used any of our builds. Put on one zero, their energies agreed within 0.13 meV per atom in nine of ten, but about one magnetic run in fifty ended in another state."}, "notes": ["A learned potential took the relaxation's first steps, and DFT finished it. No distortion of lower symmetry was looked for, except any that an order of spins or orbitals brings, so the crystal may be unstable against one.", "The hull is built from a list of measured and predicted phases of these elements, in the same method. Most of those were relaxed by a learned potential and then loosely by DFT, which in a few left the potential's cell as it was.", "In our tests the cohesive energies of 22 transition metals missed by 0.4 eV per atom on average, and a compound carries its elements' errors in proportion.", "The states at the Fermi level are averaged over about 0.1 eV.", "A label such as Mn1 counts that element's sites, in the structure's order.", "Our list of phases has no other structure of this formula, so none was compared.", "r²SCAN puts the magnetic metals Cr, Fe and Co too low in energy beside many of their compounds, so one that has been made can seem unstable, most of all where that element is among its competing phases. In our tests, the formation energies of CoSb, Co₂P, Zr₂Co, HfCo₂, FeGe, FeSi and Cr₃Si lay about 0.1 to 0.2 eV per atom above measured ones, but those of Pt's alloys with Cr or Fe (CrPt₃, FePt, FePt₃ and Fe₃Pt) lay about as far below.", "r²SCAN can give a metal moments that are too large, or that the real one lacks, and can choose the wrong order."], "values": {"formation_energy_eV_per_atom": -0.289, "energy_above_hull_meV_per_atom": 7, "cohesive_energy_eV_per_atom": 4.26, "band_gap_eV": 0.0, "states_at_fermi_level_per_eV_per_atom": 0.52, "unenhanced_sommerfeld_coefficient_mJ_per_K2_per_mol_of_atoms": 1.22, "density_g_per_cm3": 8.06, "volume_Å3_per_atom": 11.39, "magnetic_order": "ferromagnetic", "kind_of_order_is_decided_in_this_method": true, "net_moment_μB_per_formula_unit": 8.55, "dimensions_of_bonding": 3, "is_polar": false, "nearest_neighbours_Å": {"Co–Al": 2.45, "Mn–Co": 2.45, "Co–Ga": 2.46}, "neighbours": {"Mn1": "8 Co at 2.45 Å, 4 Al at 2.83 Å and 2 Ga at 2.84 Å", "Mn2": "8 Co at 2.46 Å, 4 Ga at 2.83 Å and 2 Al at 2.84 Å", "Co": "4 Mn (2 at 2.45 and 2 at 2.46 Å), 2 Al at 2.45 Å, 2 Ga at 2.46 Å and 6 Co (1 at 2.82, 4 at 2.83 and 1 at 2.85 Å)", "Ga": "8 Co at 2.46 Å and 6 Mn (4 at 2.83 and 2 at 2.84 Å)", "Al": "8 Co at 2.45 Å and 6 Mn (4 at 2.83 and 2 at 2.84 Å)"}, "lowest_mixture_of_other_formulas": [{"formula": "Mn4Co8Ga3Al", "space_group": "R-3m", "share_of_atoms": 0.667, "formation_energy_eV_per_atom": -0.263, "structure_is_by_analogy": true}, {"formula": "CoAl", "space_group": "Pm-3m", "share_of_atoms": 0.167, "formation_energy_eV_per_atom": -0.537, "structure_is_from": "the Materials Project"}, {"formula": "MnCo2", "space_group": "Cmmm", "share_of_atoms": 0.083, "formation_energy_eV_per_atom": -0.151, "structure_is_from": "our own calculations"}, {"formula": "Mn2Co", "space_group": "I4/mmm", "share_of_atoms": 0.083, "formation_energy_eV_per_atom": -0.227, "structure_is_from": "our own calculations"}], "energy_above_that_mixture_meV_per_atom": 7}, "structure": {"cell": {"a": 4.008, "c": 5.673}, "sites": [["Mn", "1a", 0, 0, 0], ["Mn", "1d", 0.5, 0.5, 0.5], ["Co", "4i", 0, 0.5, 0.2487], ["Ga", "1b", 0, 0, 0.5], ["Al", "1c", 0.5, 0.5, 0]], "relaxed_in": "r²SCAN", "before_relaxation": {"source": "a calculated one from the Open Quantum Materials Database", "space_group": "P4/mmm", "cell": {"a": 4.03, "c": 5.701}, "sites": [["Mn", "1a", 0, 0, 0], ["Mn", "1d", 0.5, 0.5, 0.5], ["Co", "4i", 0, 0.5, 0.2493], ["Ga", "1b", 0, 0, 0.5], ["Al", "1c", 0.5, 0.5, 0]]}}, "notes_on_the_results": {"notes": ["The formation energy is relative to antiferromagnetic δ-Mn (lower in r²SCAN than its usual form), ferromagnetic fcc Co (lower in r²SCAN than its usual form), α-Ga and fcc Al.", "The relaxed crystal is itself among the listed phases, one from OQMD."]}, "run_times": {"relaxation_and_ground_state": ["The learned potential PET-OMat, first guess at the structure, which DFT may not use (8 atoms): 9 s on 4 vCPUs (AMD EPYC).", "r²SCAN single point, 13 runs: from 8 s (8 atoms, 96 k-points, spin-polarised) to 52 s (16 atoms, 256 k-points, spin-polarised, light settings) on 4 vCPUs (AMD EPYC), summing to 4.3 min.", "r²SCAN single point, 8 runs (16 atoms, spin-polarised): from 10 s (250 k-points, light settings) to 25 s (432 k-points) on 16 vCPUs (AMD EPYC), summing to 2.1 min.", "r²SCAN relaxation, 5 runs (spin-polarised): from 12 s (8 atoms, 392 k-points, 6 steps) to 39 s (16 atoms, 432 k-points, 5 steps) on 16 vCPUs (AMD EPYC), summing to 2.3 min.", "r²SCAN single point (8 atoms, 490 k-points, spin-polarised, light settings): 5.1 min on 4 vCPUs (AMD EPYC).", "r²SCAN single point with band energies (8 atoms, 864 k-points, bands at 205 k-points, spin-polarised): 14 s on 16 vCPUs (AMD EPYC).", "Together these used 1.9 vCPU-hours."]}}